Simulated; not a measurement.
{"formula": "Ba2Cu2FeO6", "space_group": "R-3m", "property": "lattice thermal conductivity", "of": {"temperature_K": 300}, "method": {"name": "harmonic phonons by finite displacements in r²SCAN+U", "program": "Our DFT code for the forces and phonopy 4.13 for the interpolation, with our own scripts for the force constants and sums", "known_error": "In our tests of r²SCAN, 11 of 136 crystals with a measured structure had an imaginary mode, and in 7 crystals whose lowest mode was at 20i to 73i cm⁻¹, VASP's lay within 9 cm⁻¹ of it."}, "notes": ["The electrons are smeared by 0.15 eV, which weakens any anomaly that comes from the Fermi surface.", "r²SCAN can invent an imaginary mode in a magnetic metal: in our test it gave a stable ferromagnet (hcp Co) a large one, in two programs.", "The k-points can move a metal's low modes far: in our tests a denser mesh raised one by half in one metal, and made a large imaginary one real in another.", "Wavevectors q are in the reciprocal axes of the conventional cell.", "The remaining notes are on the crystal's structure and ground state.", "r²SCAN binds monovalent Cu in oxides too weakly against divalent Cu and the metal, by about 0.1 eV for each Cu atom in our test against measurement. So it makes Cu₂O unstable against CuO and Cu, though the real one is stable.", "r²SCAN+U can choose the wrong magnetic order, or give one to a crystal that really has none."], "caution": "The crystal's structure or ground state is in some doubt; see the notes after the results.", "structure": {"cell": {"a": 5.806, "c": 15.928}, "sites": [["Ba", "6c", 0, 0, 0.2233], ["Cu", "6c", 0, 0, 0.418], ["Fe", "3a", 0, 0, 0], ["O", "18h", 0.1541, 0.8459, 0.0788]], "relaxed_in": "r²SCAN+U (U = 2.5 eV on Fe)", "starting_structure": "a calculated one from the Alexandria database"}, "values": {"conductivity_W_per_m_K": null}, "ground_state": {"method": "r²SCAN+U", "program": "our DFT code", "energy_above_hull_meV_per_atom": 145, "magnetic_order": "ferrimagnetic", "kind_of_order_is_decided_in_this_method": false}, "notes_on_the_results": {"notes": ["No conductivity was calculated, since the Boltzmann equation needs every phonon to be real.", "There are imaginary modes at 3 of the 4 wavevectors that were calculated. The lowest calculated mode is 60i cm⁻¹ at q = (1/2, 0, 1/2). It has 67% of its kinetic energy on O, 19% on Cu and 14% on Ba, and moves the atoms mostly perpendicular to c. O moves furthest. So the crystal, as calculated, would distort at 0 K, unless zero-point motion prevents it. Heat can make such a structure stable, which harmonic phonons can't show.", "The remaining notes are on the crystal's structure and ground state.", "The magnetic order is undecided, since the lowest states are too close to rank with confidence.", "The crystal comes out as a metal with its U, which suits insulators: a U favours moments, and an order of charges or orbitals that would open a gap can be missed."]}, "run_times": {"this_property": ["Our DFT code, r²SCAN+U single point, 66 runs (spin-polarised): from 21 s (11 atoms, 8×8×8 k-mesh) to 11 min (22 atoms, 648 k-points) on 16 vCPUs, summing to 4.7 h.", "phonopy, phonon spectrum and thermal properties from given force constants (11 atoms): 2 s on 4 vCPUs (AMD EPYC).", "phonopy, phonon density of states from given force constants (11 atoms): 2 s on 4 vCPUs (AMD EPYC).", "Together these used 75 vCPU-hours."]}}